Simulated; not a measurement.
{"formula": "Pb2MnO4", "space_group": "P-42_1c", "property": "a calculation that gave no result", "of": "the band gap in LAK, TASK, mTASK or HLE17, semilocal stand-ins for a hybrid", "method": {"name": "a meta-GGA made for gaps, starting from the crystal as relaxed in r²SCAN+U (U = 1.7 eV on Mn)", "program": "VASP 6.6.1", "settings": {"functional": "mTASK"}, "in_general": "Each meta-GGA is self-consistent on the ground state's structure and magnetic order, without spin–orbit coupling. Against measured gaps, our mean signed errors for s–p semiconductors and for insulators over 4.5 eV were: TASK +0.1 and −0.5 eV, mTASK +0.4 and +0.5, LAK −0.2 and −2.4, HLE17 −0.3 and −1.7, and r²SCAN −0.6 and −2.5. All were low for oxides with empty d shells, and TASK averaged −0.7 in oxides and fluorides. VASP gives the levels, and our own scripts find the band edges. Any check in GPAW calls Libxc through a wrapper of our own for LAK and HLE17, and makes some of its PAW files afresh."}, "notes": ["Its times may leave out other runs that it had begun."], "structure": {"cell": {"a": 12.909, "c": 5.135}, "sites": [["Pb", "8e", 0.0015, 0.3292, 0.2052], ["Pb", "8e", 0.0771, 0.124, 0.7551], ["Mn", "8e", 0.1969, 0.7735, 0.7629], ["O", "8e", 0.0614, 0.7746, 0.9006], ["O", "8e", 0.0862, 0.1889, 0.3444], ["O", "8e", 0.1443, 0.7228, 0.4357], ["O", "8e", 0.1733, 0.2579, 0.9227]], "relaxed_in": "r²SCAN+U (U = 1.7 eV on Mn)", "starting_structure": "a measured one from the Crystallography Open Database"}, "notes_on_the_results": {"notes": ["It was stopped before it finished."]}, "run_times": {"this_calculation": ["VASP, mTASK ground state and band-edge search, including its r²SCAN start, unfinished (112 atoms, 6 k-points, spin-polarised): 20 h on 60 vCPUs (AMD EPYC)."]}}